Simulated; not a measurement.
{"material": "amorphous Si₃₉Se₅₀Te₁₁", "nominal_atomic_percent": {"Se": 50.0, "Si": 39.0, "Te": 11.0}, "how_its_cells_were_made": "A learned potential (a NEP) cooled 6 melts of about 100 atoms (starting temperature 1200 K) at 0.7 K/ps, under 0.3 GPa, and another, PET-MAD, annealed them. VASP, in r²SCAN+rVV10 without spin, then relaxed each glass's atoms and volume at 0 K. The melts were cooled under a load, which was chosen to bring six trial glasses near their measured densities. So fast a quench leaves more disorder than a real glass has, and the composition may really crystallise or unmix.", "cells": 6, "density": {"method": "The volume that VASP's r²SCAN+rVV10 gave after the learned potential's quench.", "known_error": "It was about 4% under the measured density in 32 chalcogenide glasses and films.", "g_per_cm3": 3.43}, "thermal_conductivity": {"method": "Calculated by the harmonic theory of Allen and Feldman, in r²SCAN+rVV10 without spin, by our plane-wave PAW DFT code. That relaxed each cell's atoms again at its volume, to 0.003 eV/Å, and found its force constants by perturbation theory, at 300 eV and Γ. They were interpolated to 4×4×4 wavevectors, with the long-ranged forces of the Born charges. Those forces are left out in cells 1 and 4, where the filled and empty levels at that k-point, which may be a defect's, lie within 0.5 eV, and the levels there are smeared by 0.05 eV. A mode's diffusivity sums its couplings to the others by the heat flux, and we gave that sum's delta function a Gaussian's standard deviation of 0.5 to 0.52 meV, which is four spacings of the lower half of the modes. The modes have Bose–Einstein statistics, and the structure is frozen at every temperature. Anharmonicity, the long free paths of sound waves, any electrons' heat and a film's interfaces are left out.", "known_error": "It usually reads low, and it failed its check on changes. For about 35 chalcogenide glasses and films at room temperature, it gave a median of about 0.75 of the measured value, and 0.6 to 1.15 for eight in ten. Most bulk selenides read about 0.7, as did Ge₂Sb₂Te₅, the best-measured film, while one laboratory's films and two Te-rich glasses mostly read high. It followed the changes among bulk Ge–Ga–Se glasses, but among like tellurides it did worse than assuming none. Other temperatures are unchecked, and many such glasses soften or crystallise below 600 K.", "numerical_tests": "In tests on about ten chalcogenide cells, another k-point moved the value at 300 K by up to 4%, and the recommended 500 eV by about 1% at most. Leaving out the Born charges' forces lowered it by 2 to 6%. VASP's force constants, with our own sum, gave 7% more in one cell. Twice the atoms moved GeSe₂'s by −1 ± 3%.", "at_300_k_w_per_m_k": 0.157, "its_standard_error_over_the_cells": 0.004, "by_cell_at_300_k_w_per_m_k": {"1": 0.167, "2": 0.149, "3": 0.155, "4": 0.159, "5": 0.142, "6": 0.168}, "thermal_diffusivity_at_300_k_mm2_per_s": 0.133, "by_temperature_w_per_m_k": {"100 K": 0.126, "150 K": 0.14, "200 K": 0.148, "250 K": 0.153, "300 K": 0.157, "400 K": 0.16, "500 K": 0.162, "600 K": 0.163}}, "minimum_thermal_conductivity": {"method": "Cahill and Pohl's formula, for comparison, with the speeds of sound from Voigt's averages of VASP's r²SCAN+rVV10 elastic constants. For those a learned potential proposed how the ions follow a strain.", "known_error": "It reads high. For about 35 chalcogenides, the value at 300 K was a median 1.3 times the measured one, and 1.1 to 2.1 for eight in ten. Such cells' Young's moduli average about 14% under the measured ones, so the speeds are probably a little low.", "longitudinal_and_transverse_speeds_km_per_s": [2.59, 1.48], "at_300_k_w_per_m_k": 0.31, "at_high_temperature_w_per_m_k": 0.31}, "thermodynamics": {"method": "Our harmonic sums over the same r²SCAN+rVV10 modes of our DFT code, at constant volume.", "known_error": "They weren't checked against measurements. They leave out anharmonicity, expansion, the glass transition and the configurational entropy.", "heat_capacity_j_per_g_k": {"100 K": 0.214, "150 K": 0.269, "200 K": 0.305, "250 K": 0.328, "300 K": 0.343, "400 K": 0.36, "500 K": 0.369, "600 K": 0.374}, "vibrational_entropy_at_300_k_j_per_k_and_mole_of_atoms": 34.1, "zero_point_energy_mev_per_atom": 40.0}, "vibrations": {"method": "Our sums over the same harmonic r²SCAN+rVV10 modes and Allen–Feldman diffusivities of our DFT code, with the cells pooled. A participation ratio is 1 where all atoms share a mode's energy equally.", "known_error": "They weren't checked against measurements. In four cells of various glasses, VASP's wavenumbers agreed within about 5 cm⁻¹ (root mean square). So small a cell describes the lowest band poorly, and overstates a localised mode's participation ratio.", "columns": ["per cent of the modes", "their mean diffusivity in mm²/s", "per cent of the conductivity at 300 K", "their mean participation ratio at Γ", "per cent of the infrared intensity at Γ, by the Born charges of cells 2, 3, 5 and 6"], "by_wavenumber_per_cm": {"0 to 50": [11.6, 0.339, 33.3, 0.3, 0.2], "50 to 100": [20.4, 0.187, 32.1, 0.35, 0.9], "100 to 150": [17.2, 0.116, 16.5, 0.35, 1.4], "150 to 200": [8.2, 0.052, 3.4, 0.21, 1.5], "200 to 250": [5.8, 0.02, 0.9, 0.11, 4.1], "250 to 300": [3.2, 0.014, 0.3, 0.09, 7.4], "300 to 350": [5.1, 0.027, 0.9, 0.09, 20.8], "350 to 400": [9.0, 0.103, 6.0, 0.16, 40.0], "400 to 450": [9.4, 0.079, 4.5, 0.17, 13.2], "450 to 500": [7.9, 0.043, 1.9, 0.12, 8.9], "500 to 550": [2.0, 0.009, 0.1, 0.05, 1.3], "550 to 600": [0.2, 0.0, 0.0, 0.03, 0.1]}}, "dielectric_response": {"method": "Perturbation theory in r²SCAN+rVV10 by our DFT code, on one shifted k-point, with the ions' part from the harmonic modes at Γ. One soft mode can dominate that part in a cell, so these are medians over cells 2, 3, 5 and 6.", "known_error": "These weren't checked against measurements, and defect levels in a quenched cell's gap can inflate them. In 99 chalcogenide cells the electronic constant was a median 6% above that of a method in VASP, and the static one 9%.", "electronic_dielectric_constant": 5.66, "static_dielectric_constant": 7.28, "mean_born_charges_e": {"Se": -1.23, "Si": 1.8, "Te": -0.8}}, "run_times": ["r²SCAN+rVV10 relaxation, perturbation theory and Allen–Feldman sums in our DFT code, 2 runs (100 atoms): 778 to 829 s each on 16 vCPUs (AMD EPYC).", "r²SCAN+rVV10 relaxation, perturbation theory with a field and Allen–Feldman sums in our DFT code, 4 runs (100 atoms): 741 to 1,250 s each on 16 vCPUs (AMD EPYC)."]}